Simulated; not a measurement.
{"formula": "YAu2GaAl", "space_group": "P4/nmm", "property": "plasma frequency and Fermi velocity", "method": {"name": "r²SCAN", "program": "The DFT code and BoltzTraP2 26.3.1", "known_error": "In our tests on 28 metals, its plasma frequencies missed the measured ones by 13% in the median and were mostly too high, most of all in the magnets Fe and FeSn, at 1.7 and 2.6 times the measured."}, "notes": ["BoltzTraP2 interpolated the bands from 1672 irreducible k-points. The sums over the Fermi surface are at 300 K, without spin–orbit coupling. The plasma frequency is Drude's, unscreened. All electrons are taken to have one mean free path λ, which isn't calculated. Correlations that make electrons heavier are left out."], "structure": {"origin_choice": 2, "cell": {"a": 4.317, "c": 10.471}, "sites": [["Y", "2c", 0.25, 0.25, 0.2516], ["Au", "2a", 0.75, 0.25, 0], ["Au", "2c", 0.25, 0.25, 0.6367], ["Ga", "2b", 0.75, 0.25, 0.5], ["Al", "2c", 0.25, 0.25, 0.8699]], "relaxed_in": "r²SCAN", "starting_structure": "a calculated one from the Open Quantum Materials Database"}, "values": {"plasma_frequency_eV": 5.48, "rms_fermi_velocity_1e5_m_per_s": 7.46, "resistivity_times_mean_free_path_1e-16_ohm_m2": 12.8, "lowest_plasma_frequency_eV": 4.2, "highest_plasma_frequency_eV": 6.02, "resistivity_times_mean_free_path_along_best_axis_1e-16_ohm_m2": 10.7, "resistivity_times_mean_free_path_along_worst_axis_1e-16_ohm_m2": 21.0}, "ground_state": {"method": "r²SCAN", "program": "dft", "energy_above_hull_meV_per_atom": 15, "magnetic_order": "none"}, "notes_on_the_results": {"notes": ["The plasma frequency is 6.02 eV in the ab plane and 4.20 along c, with a root mean square of 5.48. On their own k-mesh, these sums have 0.40 states per eV and atom at the Fermi level.", "The resistivity times λ is 10.7 × 10⁻¹⁶ Ω m² in the ab plane and 21.0 along c, with a harmonic mean of 12.8.", "The remaining notes are on the crystal's structure and ground state.", "The crystal lies 15 meV per atom above another structure of this formula, one from OQMD in space group P4/nmm too but with its atoms arranged differently."]}, "run_times": {"this_property": ["r²SCAN single point with band energies (10 atoms, 256 k-points, bands at 50 k-points): 26 s on 4 vCPUs (AMD EPYC).", "r²SCAN single point with band energies, 9 runs (10 atoms, 256 k-points): from 10 s (bands at 252 k-points) to 23 s (bands at 836 k-points) on 16 vCPUs (AMD EPYC), summing to 2.4 min.", "BoltzTraP2, band interpolation and Boltzmann transport, 5 runs (10 atoms, 6 bands): from 6 s (252 irreducible k-points) to 20 s (1,672 irreducible k-points) on 4 vCPUs (AMD EPYC), summing to 51 s.", "Together these used 43 vCPU-minutes."]}}